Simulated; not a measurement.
{"series": "Ti(N(CH3)2)(Cp)* (Cp is cyclopentadienyl, C5H5), on the clean faces of conductors", "what_changes": "the face", "about": "These values are gathered from the members' own records, and the series may have further members that aren't given here. A pair of members is compared in the methods that have both. The methods disagree on it if two put it in opposite orders, each by more than any stated margin, and it's otherwise too close to tell if one is within that margin. Signs are counted likewise. A percentage is null where the mean size is within the margin. Agreement between methods doesn't show that they're right.", "quantities": [{"quantity": "the energy of Ti(solid) + 7 CH4(g) + NH3(g) → Ti(N(CH3)2)(Cp)* + 10 H2(g), in eV", "methods_and_checks": ["Plane-wave PAW DFT. rev-vdW-DF2 made the structures and vibrations, from starts that learned potentials proposed, and r²SCAN+rVV10, optB88-vdW and RPBE are single points on those structures. optB88-vdW is close kin to rev-vdW-DF2, so their agreement shows little, and RPBE has no dispersion, so it binds large fragments too weakly. A star marks what is adsorbed. Each fragment is alone in its cell on a clean face, where a film that grows is crowded and rough. Energies are electronic, with no zero-point energy unless they say so. Against 9 binding energies of H, O and small molecules on Ru, Rh and Ir, derived from measurements, the mean absolute error was 0.33 eV (29% of the mean size) in rev-vdW-DF2, 0.49 (43%) in r²SCAN+rVV10, 0.33 (29%) in optB88-vdW and 0.29 (25%) in RPBE. In rev-vdW-DF2, all of them were too strong. RPBE's error is mostly that of NH₃ and two alkanes, which it binds too weakly or not at all. In rev-vdW-DF2, 7 differences between them of over 0.2 eV (0.61 on average) were 25% off, and 100% had the right sign. So rev-vdW-DF2 missed our pass mark (0.2 eV and 25%, with differences under 50% off and 85% right in sign). Trends between faces are barely tested. No measured case had a halogen, a precursor or a large ligand, or was on Mo or a compound. In all 26 whole reactions that were checked against tabulated enthalpies (of metal halides, carbonyls and RuO₄), all four methods put the way from the gaseous precursor to the film too far uphill, by a mean 1.6 to 1.9 eV a molecule (47% to 57% of the mean size). Their spread doesn't show this error, and how it's shared among the steps is unknown."], "members": [{"member": "Al₃Ti(110)", "rev-vdW-DF2": 4.75, "r²SCAN+rVV10": 5.49, "optB88-vdW": 4.62, "RPBE": 7.12}, {"member": "C49-TiSi₂(021)", "note": "In DFT 2 of its 5 starts didn't stay whole, and the lowest of those became Ti(Cp)* + N(CH3)2*, so this minimum may be a high and short-lived one, whose energy is no guide to how strongly the face binds it.", "rev-vdW-DF2": 4.37, "r²SCAN+rVV10": 5.04, "optB88-vdW": 4.27, "RPBE": 7.02}, {"member": "C54-TiSi₂(111)", "rev-vdW-DF2": 4.56, "r²SCAN+rVV10": 5.35, "optB88-vdW": 4.39, "RPBE": 7.09}, {"member": "C54-TiSi₂(131)", "rev-vdW-DF2": 3.24, "r²SCAN+rVV10": 3.92, "optB88-vdW": 3.08, "RPBE": 5.9}, {"member": "TiN(100)", "rev-vdW-DF2": 4.9, "r²SCAN+rVV10": 5.5, "optB88-vdW": 4.61, "RPBE": 7.71}, {"member": "TiSi(210)", "rev-vdW-DF2": 4.47, "r²SCAN+rVV10": 5.26, "optB88-vdW": 4.35, "RPBE": 7.11}, {"member": "γ-TiAl(110)", "note": "It has a moment, but r²SCAN+rVV10 would make the whole slab a magnet. So that method ran without spin, and its energy includes rev-vdW-DF2's change with spin, of -0.02 eV. It has a moment in RPBE that differs from rev-vdW-DF2's by over 2 μB, so that energy may include the slab's own magnetism.", "rev-vdW-DF2": 4.58, "r²SCAN+rVV10": 5.3, "optB88-vdW": 4.43, "RPBE": 6.85}], "agreement": {"margin": 0.05, "all methods but RPBE": {"on_each_member's_sign": {"agree": 7, "disagree": 0}, "on_each_pair's_order": {"agree": 17, "disagree": 0, "too_close_to_tell": 4}}, "all methods": {"on_each_member's_sign": {"agree": 7, "disagree": 0}, "on_each_pair's_order": {"agree": 14, "disagree": 2, "too_close_to_tell": 5}}, "r²SCAN+rVV10 against rev-vdW-DF2": {"on_each_member's_sign": {"agree": 7, "disagree": 0}, "on_each_pair's_order": {"agree": 18, "disagree": 0, "too_close_to_tell": 3}, "mean_difference": 0.713, "mean_absolute_difference_as_percent_of_the_mean_size": 16.2, "mean_absolute_difference_in_changes_between_members_as_percent_of_their_mean_size": 14.9}, "optB88-vdW against rev-vdW-DF2": {"on_each_member's_sign": {"agree": 7, "disagree": 0}, "on_each_pair's_order": {"agree": 18, "disagree": 0, "too_close_to_tell": 3}, "mean_difference": -0.16, "mean_absolute_difference_as_percent_of_the_mean_size": 3.6, "mean_absolute_difference_in_changes_between_members_as_percent_of_their_mean_size": 12.0}, "RPBE against rev-vdW-DF2": {"on_each_member's_sign": {"agree": 7, "disagree": 0}, "on_each_pair's_order": {"agree": 15, "disagree": 2, "too_close_to_tell": 4}, "mean_difference": 2.56, "mean_absolute_difference_as_percent_of_the_mean_size": 58.1, "mean_absolute_difference_in_changes_between_members_as_percent_of_their_mean_size": 39.7}}}]}